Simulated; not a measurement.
{"formula": "YNi(SO4)(OH)3", "space_group": "Pnma", "property": "dielectric response", "method": {"name": "r²SCAN+U (U = 2.4 eV on Ni) finite displacements for the vibrations and the Born charges, by forces and Berry phases, and HSE06 perturbation theory for the electronic permittivity, at 0 K, in its magnetic order", "program": "dft", "known_error": "In our tests of this method on magnetic insulators in which HSE06 gave a value, most of them with a U, the electronic permittivity was typically 5% from the measured one (12 crystals, whose mean errors reached 10%), and the static one typically 7% (15, many measured at room temperature, whose mean errors reached 21%), but no tested crystal was molecular or hydrogen-bonded."}, "notes": ["Perturbation theory here doesn't take r²SCAN with spin, so the electronic permittivity is HSE06's, on the same structure.", "Harmonic stretches of bonds to H lie several per cent above the real ones.", "Any group that turns in the real crystal, and would add to the static permittivity, is held here in one orientation.", "The indices and the reflectance, at normal incidence, hold well below the gap and above the vibrations, and the polarisability is by Clausius and Mossotti's relation. A single permittivity is a mean over directions, and the single index and the reflectance follow from the mean electronic permittivity. The principal indices are listed lowest first, and the birefringence is their spread.", "Tensors have x along a and y in the plane of a and b, and a Born tensor is that of the atom at its site's listed position, with a row for each direction of the field. An element's sites are numbered in the structure's order.", "The listed frequencies are harmonic, at Γ and transverse, with each degenerate set given once. Stability away from Γ wasn't calculated.", "The remaining notes are on the crystal's structure and ground state.", "In our tests on oxides of divalent Mn or Ni, the gap in r²SCAN with a U was mostly too narrow, by up to 1.8 eV.", "r²SCAN+U can choose the wrong magnetic order, or give one to a crystal that really has none."], "structure": {"cell": {"a": 6.965, "b": 7.249, "c": 10.301}, "sites": [["Y", "4c", 0.2395, 0.25, 0.1977], ["Ni", "4a", 0, 0, 0], ["H", "4c", 0.23, 0.25, 0.9264], ["H", "8d", 0.0235, 0.0485, 0.7622], ["S", "4c", 0.1205, 0.25, 0.5542], ["O", "4c", 0.0517, 0.25, 0.4171], ["O", "4c", 0.1268, 0.25, 0.9901], ["O", "4c", 0.4602, 0.25, 0.853], ["O", "8d", 0.0467, 0.5665, 0.8081], ["O", "8d", 0.2372, 0.082, 0.576]], "relaxed_in": "r²SCAN+U (U = 2.4 eV on Ni)", "starting_structure": "a measured one from the Crystallography Open Database"}, "values": {"static_permittivity": 8.23, "electronic_permittivity": 2.87, "ionic_permittivity": 5.36, "refractive_index": 1.69, "principal_refractive_indices": [1.687, 1.691, 1.704], "birefringence": 0.017, "reflectance_below_the_gap": 0.066, "electronic_polarisability_Å3_per_formula_unit": 11.9, "static_permittivity_tensor": [[7.74, 0, 0], [0, 9.74, 0], [0, 0, 7.2]], "electronic_permittivity_tensor": [[2.9, 0, 0], [0, 2.85, 0], [0, 0, 2.86]], "born_charges_e": [{"site": "Y", "mean": 3.77, "tensor": [[4.15, 0, 0.41], [0, 3.48, 0], [0.22, 0, 3.7]]}, {"site": "Ni", "mean": 2.02, "tensor": [[2.02, 0.11, 0.14], [-0.07, 2.04, 0.06], [0.12, 0.24, 2.0]]}, {"site": "H1", "mean": 0.56, "tensor": [[0.95, 0, -0.33], [0, 0.3, 0], [-0.21, 0, 0.44]]}, {"site": "H2", "mean": 0.5, "tensor": [[0.3, 0.05, -0.05], [-0.06, 0.61, -0.23], [0.04, -0.27, 0.6]]}, {"site": "S", "mean": 3.79, "tensor": [[3.65, 0, 0.29], [0, 4.01, 0], [0.16, 0, 3.7]]}, {"site": "O1", "mean": -1.68, "tensor": [[-1.51, 0, -0.65], [0, -0.96, 0], [-0.49, 0, -2.59]]}, {"site": "O2", "mean": -1.49, "tensor": [[-1.41, 0, -0.01], [0, -1.64, 0], [-0.15, 0, -1.43]]}, {"site": "O3", "mean": -1.59, "tensor": [[-1.9, 0, -0.48], [0, -1.22, 0], [-0.36, 0, -1.65]]}, {"site": "O4", "mean": -1.58, "tensor": [[-1.61, 0.03, 0.29], [-0.06, -1.45, 0.26], [0.28, 0.23, -1.67]]}, {"site": "O5", "mean": -1.61, "tensor": [[-1.66, 0.76, -0.01], [0.83, -2.17, 0.25], [-0.05, 0.29, -1.01]]}], "infrared_active_frequencies_cm-1": [90, 95, 106, 145, 150, 152, 158, 170, 180, 183, 184, 185, 189, 201, 206, 246, 252, 266, 279, 283, 288, 301, 327, 371, 391, 394, 416, 418, 440, 442, 443, 466, 474, 482, 487, 489, 495, 595, 596, 618, 636, 642, 771, 782, 795, 875, 912, 924, 950, 955, 971, 1000, 1000, 1099, 1099, 1116, 1159, 1161, 3547, 3551, 3607, 3633, 3638], "permittivity_that_each_adds": [1.27, 0.03, 0.19, 0.29, 0.0, 0.12, 0.48, 0.08, 0.0, 0.17, 0.01, 0.4, 0.17, 0.07, 0.05, 0.13, 0.1, 0.0, 0.09, 0.01, 0.01, 0.33, 0.0, 0.13, 0.14, 0.07, 0.03, 0.02, 0.07, 0.0, 0.03, 0.01, 0.02, 0.05, 0.02, 0.01, 0.07, 0.03, 0.0, 0.02, 0.03, 0.02, 0.01, 0.09, 0.04, 0.0, 0.01, 0.0, 0.08, 0.02, 0.03, 0.0, 0.0, 0.11, 0.04, 0.07, 0.02, 0.02, 0.0, 0.01, 0.01, 0.0, 0.0], "other_optical_frequencies_cm-1": [51, 81, 88, 88, 93, 104, 107, 130, 131, 136, 141, 143, 153, 157, 161, 173, 178, 183, 196, 219, 221, 221, 226, 239, 253, 267, 268, 281, 292, 295, 326, 345, 349, 357, 362, 366, 369, 404, 410, 428, 431, 443, 451, 460, 462, 465, 473, 478, 494, 501, 502, 507, 596, 597, 616, 627, 627, 632, 637, 770, 779, 789, 793, 808, 880, 913, 917, 919, 924, 952, 961, 964, 972, 975, 997, 999, 1078, 1079, 1115, 1133, 1136, 1138, 1156, 3548, 3552, 3606, 3607, 3608, 3636, 3639], "highest_polar_longitudinal_frequency_cm-1": 3641}, "ground_state": {"method": "r²SCAN+U", "program": "dft", "energy_above_hull_meV_per_atom": 0, "magnetic_order": "antiferromagnetic"}, "notes_on_the_results": {"notes": ["Of the 5.36 that the ions add to the mean permittivity, 1.27 comes from the vibration at 90 cm⁻¹ (kinetic energy 41% Y, 33% O and 18% Ni) and 0.48 from that at 158 cm⁻¹ (48% Y, 26% O and 21% Ni). The polar vibrations' mean frequency, weighted by what each adds and taken over inverse squares, is 144 cm⁻¹.", "The lowest optical vibration's kinetic energy is 46% Y, 33% O and 10% S, and the highest one's 94% H.", "The structure's symmetry forbids piezoelectricity.", "For comparison, the crystal was relaxed again and calculated wholly in PBEsol, with a U of 6.2 eV on Ni. Its volume there is 1.0% smaller. Its gap on the k-mesh is then 4.34 eV. That gives a mean electronic permittivity of 3.17 and a static one of 8.93, with the lowest vibration at 47 cm⁻¹. That relaxation, and any run in PBEsol with phonons or Berry phases, count in this record's times, but not in its values."]}, "run_times": {"this_property": ["r²SCAN+U finite-difference Γ-point phonons with their ground state (52 atoms, 24 k-points, spin-polarised): 64 min on 16 vCPUs (Intel Xeon).", "r²SCAN+U single point with Berry-phase polarisation, 46 runs (52 atoms, 48 k-points, spin-polarised): 18 s to 3.0 min each on 16 vCPUs, summing to 49 min.", "HSE06 single point (52 atoms, 8 k-points, spin-polarised): 38 s on 16 vCPUs (AMD EPYC).", "HSE06 DFPT permittivity and Born charges with their ground state (52 atoms, 8 k-points, further k-points of its own for the field's response, spin-polarised): 8.0 min on 32 vCPUs (AMD EPYC).", "PBEsol+U single point, 2 runs (52 atoms, spin-polarised): 10 s (24 k-points) and 44 s (90 k-points) on 16 vCPUs.", "PBEsol+U relaxation (52 atoms, 24 k-points, spin-polarised, 7 steps): 23 s on 16 vCPUs (AMD EPYC).", "PBEsol+U single point with band energies, 3 runs (52 atoms, 90 k-points, spin-polarised): from 25 s (bands at 15 k-points) to 49 s (bands at 52 k-points) on 16 vCPUs, summing to 1.9 min.", "PBEsol+U DFPT Γ-point phonons, permittivity and Born charges with their ground state (52 atoms, 24 k-points, further k-points of its own for the field's response, spin-polarised): 11 min on 16 vCPUs (Intel Xeon).", "Together these used 38 vCPU-hours."]}}